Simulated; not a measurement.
{"formula": "ZrPd6Sb", "space_group": "P4/mmm", "property": "Mössbauer parameters", "of": {"nucleus": "121Sb"}, "method": {"name": "r²SCAN", "program": "dft", "known_error": "In our tests its isomer shifts missed 16 measured ones by 0.5 mm/s on average, and its quadrupole couplings missed 83 measured ones of various elements, three of them Sb's, by 10% in the median."}, "notes": ["The parameters are for atoms at rest. Velocities are for the γ ray of 37.13 keV. The coupling is eQVzz, for the ground level's tabulated quadrupole moment Q of −543 mb (Stone, IAEA, INDC(NDS)-0833, 2021).", "The isomer shift is against InSb, from the density at the nucleus by a straight line that is fitted to the measured shifts of 16 sites. In our tests that line put InSb itself at +0.47 mm/s, and not at zero. How well it ranks similar crystals hasn't been tested.", "Spin–orbit coupling is left out, which can move the gradients at and beside Sb. In our tests it moved some heavy elements' by next to nothing, and Bi's in Bi₂Se₃ by over half."], "structure": {"cell": {"a": 5.681, "c": 3.997}, "sites": [["Zr", "1a", 0, 0, 0], ["Pd", "2f", 0, 0.5, 0], ["Pd", "4k", 0.2456, 0.2456, 0.5], ["Sb", "1c", 0.5, 0.5, 0]], "relaxed_in": "r²SCAN", "starting_structure": "a calculated one from the Alexandria database"}, "values": {"sites": {"Sb": {"isomer_shift_mm_per_s": 1.11, "quadrupole_coupling_mm_per_s": -0.87, "Vzz_1e21_V_per_m2": 1.98, "asymmetry": 0, "Vzz_axis": "along c"}}}, "ground_state": {"method": "r²SCAN", "program": "dft", "energy_above_hull_meV_per_atom": 50, "magnetic_order": "none"}, "notes_on_the_results": {"notes": ["By Löwdin's projections, Sb's valence shell holds 1.60 s and 3.27 p electrons, of which the p orbital along the axis of Vzz holds 1.07 electrons, and the two across it 1.10 each on average. These counts move charge from anions to cations, so they compare only between sites with like neighbours, and to about 0.03 electron. In our tests an imbalance of under 0.2 electron followed the gradient poorly. In a few test crystals an s electron was worth about −19 mm/s of shift, and a p electron +1."]}, "run_times": {"this_property": ["r²SCAN single point with electric field gradients (8 atoms, 3,000 k-points): 17 s on 16 vCPUs (AMD EPYC).", "r²SCAN single point with electric field gradients (8 atoms, 1,408 k-points): 31 s on 4 vCPUs (AMD EPYC).", "r²SCAN single point (8 atoms, 648 k-points): 25 s on 4 vCPUs (AMD EPYC).", "Together these used 8.3 vCPU-minutes."]}}